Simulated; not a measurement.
{"formula": "AgBiVO5", "space_group": "P-1", "property": "Bader charges", "method": {"name": "r²SCAN, with Bader's analysis of the density", "program": "our DFT code", "known_error": "In our tests on over 100 crystals, our DFT code's and VASP's mean charges of an element differed by 0.01 e in the median, and by about 0.3 e at most, in perchlorates, where our DFT code's match a calculation with all the electrons."}, "notes": ["Sites are numbered by element in the order of the structure's list, and are given only where an element's atoms differ by 0.05 e or more.", "A Bader charge is not an oxidation state: in a salt it's usually smaller, and in an alloy it also counts how the atoms share the space.", "Our own script averages the atoms' charges, and gives any maximum of the density on a bond between two like atoms of a non-metal or metalloid to those atoms.", "The values leave out spin–orbit coupling.", "The remaining notes are on the crystal's structure and ground state.", "r²SCAN can choose the wrong magnetic order, or give one to a crystal that really has none."], "caution": "The crystal's structure or ground state is in some doubt; see the notes after the results.", "structure": {"cell": {"a": 5.496, "b": 6.958, "c": 7.067, "alpha": 103.74, "beta": 113.06, "gamma": 98.73}, "sites": [["Ag", "2i", 0.188, 0.1431, 0.2754], ["Bi", "2i", 0.4087, 0.7455, 0.9878], ["V", "2i", 0.1529, 0.674, 0.3701], ["O", "2i", 0.0741, 0.4194, 0.2075], ["O", "2i", 0.1386, 0.2872, 0.6375], ["O", "2i", 0.2393, 0.9847, 0.9055], ["O", "2i", 0.2858, 0.8436, 0.2625], ["O", "2i", 0.3917, 0.7112, 0.6324]], "relaxed_in": "r²SCAN", "starting_structure": "a calculated one from the Open Quantum Materials Database"}, "values": {"mean_charges_e": {"Ag": 1.08, "Bi": 1.98, "V": 2.24, "O": -1.06}, "charges_of_unlike_sites_e": {"O1": -1.08, "O2": -0.98, "O3": -1.1, "O4": -1.09, "O5": -1.05}, "mean_basin_volumes_Å3": {"Ag": 15.9, "Bi": 19.5, "V": 7.7, "O": 14.6}}, "ground_state": {"method": "r²SCAN", "program": "our DFT code", "energy_above_hull_meV_per_atom": 56, "magnetic_order": "antiferromagnetic"}, "notes_on_the_results": {"notes": ["The remaining notes are on the crystal's structure and ground state.", "The ground state's band edges weren't searched for again with spin–orbit coupling, so its gap with that may be too wide.", "Without a U, the gap in r²SCAN of a compound with moments on an open d shell can be several times too narrow."]}, "run_times": {"this_property": ["Our DFT code, r²SCAN single point with Bader charges (32 atoms, 120 k-points, spin-polarised): 2.7 min on 16 vCPUs (AMD EPYC)."]}}